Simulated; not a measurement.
{"formula": "PdH", "space_group": "Fm-3m", "property": "the elastic constants, and the bulk, shear and Young's moduli", "method": {"name": "small strains, starting from the crystal as relaxed in vdW-DF3-opt2", "program": "VASP 6.6.1", "run_in": "vdW-DF3-opt2", "as_run": ["VASP strained the relaxed crystal, in vdW-DF3-opt2."], "in_general": "The cell is strained slightly along each independent direction, its atoms are relaxed, and the elastic constants are read from the stresses, in the ground state's own method and magnetic order. The moduli are Hill's means for a dense polycrystal at 0 K. They say how a perfect crystal gives at first, and nothing of when it yields or breaks. Our DFT code, VASP or ABINIT gives the forces and stresses, and our own scripts fit the constants to them. Outside our DFT code they also relax the atoms, and they correct VASP's stress for its cutoff."}, "notes": ["VASP strained the relaxed crystal, in vdW-DF3-opt2."], "values": {"bulk_modulus_in_GPa": 187, "shear_modulus_in_GPa": 39, "Young's_modulus_in_GPa": 110}, "structure": {"cell": {"a": 4.105}, "sites": [["Pd", "4a", 0, 0, 0], ["H", "4b", 0.5, 0.5, 0.5]], "relaxed_in": "vdW-DF3-opt2", "starting_structure": "a measured one from the Crystallography Open Database"}, "notes_on_the_results": {"notes": ["Elastic constants in GPa (atoms relaxed under strains of about 2%): C₁₁ = 215, C₁₂ = 173, C₄₄ = 60.1.", "A polycrystal, by Hill's mean: bulk modulus 187 GPa, shear modulus 39.4 GPa, Young's modulus 110 GPa, Poisson's ratio 0.40."]}, "run_times": {"this_calculation": ["The learned potential PET-OMat, finite-difference Hessian to precondition DFT's relaxation, 2 runs (2 atoms): 1 s each on 4 vCPUs (Intel Xeon).", "VASP, vdW-DF3-opt2 relaxation in a fixed cell for the elastic constants, 2 runs (2 atoms, 28×28×28 k-mesh, 1 step): 86 to 91 s each on 16 vCPUs.", "Together these used 47 vCPU-minutes."]}}